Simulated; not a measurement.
{"formula": "K3Sr2WO6", "space_group": "P-1", "property": "band gap", "method": {"name": "HSE06, without phonons or spin–orbit coupling", "program": "dft", "known_error": "In our one test on a magnet of a 4d or 5d metal HSE06's gap was about 2 eV wider than the measured one, and in 44 magnetic insulators of 3d metals it missed by 0.7 eV on average."}, "notes": ["Spin–orbit coupling, which is left out, may change this gap.", "An atomic sphere holds only a third to three quarters of a 4d or 5d ion's spin.", "Coordinates of k are in the reciprocal axes of the conventional cell.", "The remaining notes are on the crystal's structure and ground state.", "The gap in r²SCAN+U may be too narrow, but a U on Mo or W can also open a gap in a crystal that is really a metal.", "The magnetic orders were compared without spin–orbit coupling, which is strong on W, and can change which is lowest.", "r²SCAN+U can choose the wrong magnetic order, or give one to a crystal that really has none.", "A U can give moments to a compound with one d electron that really has none, as it does the metal SrVO₃, and VO₂, whose ions really pair.", "With a U, an order of the d orbitals can distort a crystal far more than it really does."], "caution": "Some of these results are doubtful; see the notes after them.", "structure": {"cell": {"a": 6.076, "b": 6.087, "c": 6.431, "alpha": 71.53, "beta": 81.15, "gamma": 60.09}, "sites": [["K", "1a", 0, 0, 0], ["K", "2i", 0.3241, 0.334, 0.0016], ["Sr", "2i", 0.3311, 0.8384, 0.5001], ["W", "1g", 0, 0.5, 0.5], ["O", "2i", 0.0027, 0.7171, 0.6896], ["O", "2i", 0.2629, 0.5605, 0.319], ["O", "2i", 0.2825, 0.1546, 0.692]], "relaxed_in": "r²SCAN+U (U = 3 eV on W)", "starting_structure": "a calculated one from the Alexandria database"}, "values": {"band_gap_eV": 1.5, "gap_type": "direct", "valence_top_at": "zone-boundary point k = (0.5, 0, 0)", "conduction_bottom_at": "zone-boundary point k = (0.5, 0, 0)", "least_direct_gap_eV": 1.5, "band_gap_with_spin_orbit_eV": null, "sizes_of_the_largest_moments_within_atomic_spheres_μB": {"W": 0.43}}, "ground_state": {"method": "r²SCAN+U", "program": "dft", "energy_above_hull_meV_per_atom": 59, "band_gap_eV": 1.52, "band_gap_with_spin_orbit_eV": 1.52, "magnetic_order": "ferromagnetic", "kind_of_order_is_decided_in_this_method": false}, "notes_on_the_results": {"notes": ["Both edges belong to the majority spin.", "The valence bands are as high at a point near k = (0.29, −0.05, 0.17), to within 0.01 eV.", "HSE06 can hold up moments and open a false gap in a compound of a 4d or 5d metal that is really a metal, as many ruthenates and molybdates are.", "HSE06 with spin–orbit coupling isn't set up here for magnets. The change that the coupling makes in r²SCAN+U would leave a gap of 1.50 eV, but what it does to this partly filled shell there needn't hold in HSE06.", "The remaining notes are on the crystal's structure and ground state.", "The crystal's relaxation began in space group C2/m with 12 atoms in the primitive cell, and didn't keep that symmetry.", "The lowest calculated mixture of competing phases rests on the fitted energy of W, with which that metal's compounds are usually off by 0.1 eV for each of its atoms, and seldom by over 0.3. Alloys and other metal-rich compounds of W are left out in r²SCAN+U, and one of them might lower the mixture.", "The magnetic order is undecided, since the lowest states are too close to rank with confidence.", "The gap depends on the order: in r²SCAN+U and on the same k-points, another state, with opposed spins and no net moment, has a gap that is 0.11 eV wider."]}, "run_times": {"this_property": ["HSE06 single point with band energies, 2 runs (12 atoms, 48 k-points, bands at 6 k-points, spin-polarised): 59 to 70 s each on 16 vCPUs (Intel Xeon).", "PBEsol+U single point, 2 runs (12 atoms, 18 k-points, spin-polarised): 5 to 12 s each on 4 vCPUs.", "PBEsol+U search for the lowest filling of the orbitals (12 atoms, 18 k-points, spin-polarised, light settings): 86 s on 4 vCPUs (Intel Xeon).", "Together these used 41 vCPU-minutes."]}}